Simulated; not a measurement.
{"formula": "C8H10MnN12", "space_group": "P-1", "property": "magnetocrystalline anisotropy and orbital moments", "method": {"name": "r²SCAN with spin–orbit coupling, in the projected form, by second variation", "program": "dft", "known_error": "On insulators with first-row d³ or high-spin d⁵ ions in our tests, it missed the measured anisotropy by up to 0.35 meV per magnetic atom. On eight of those in the DFT code, second variation missed by up to 0.13 meV, which was half of that crystal's measured value, and gave the wrong sign for one with a tiny anisotropy. r²SCAN has no unique form for spins that can tilt. On 60 random magnets with small cells, in the DFT code but with older PAW data and coarser k-meshes, the spin–orbit part in its multicollinear form, which we trust less, differed from the projected form's by a median of 21%, and had the other sign for 6. In the projected form, second variation came within 10% of self-consistent runs for 56 of the 58 of those that had both."}, "notes": ["These values belong to the calculated collinear order, which may well not be the real one, and another order would have others.", "The anisotropy is for 0 K, and includes the dipolar energy.", "An element's sites are numbered as they come in the structure.", "The remaining notes are on the crystal's structure and ground state.", "r²SCAN makes azides too stable beside N₂. So an azide can seem stable though the real one would release energy by giving off N₂.", "Without a U, the gap in r²SCAN+rVV10 of a compound with moments on an open d shell can be several times too narrow.", "r²SCAN+rVV10 can choose the wrong magnetic order, or give one to a crystal that really has none."], "caution": "The crystal's structure or ground state is in some doubt; see the notes after the results.", "structure": {"cell": {"a": 3.43, "b": 7.633, "c": 12.36, "alpha": 102.11, "beta": 97.06, "gamma": 97.99}, "sites": [["Mn", "1a", 0, 0, 0], ["C", "2i", 0.0245, 0.2989, 0.2138], ["C", "2i", 0.0487, 0.3871, 0.3281], ["C", "2i", 0.1853, 0.0431, 0.265], ["C", "2i", 0.2115, 0.1305, 0.376], ["N", "2i", 0.02, 0.4411, 0.6434], ["N", "2i", 0.0908, 0.1308, 0.1838], ["N", "2i", 0.1444, 0.3001, 0.4088], ["N", "2i", 0.4597, 0.8297, 0.0286], ["N", "2i", 0.4654, 0.3858, 0.8628], ["N", "2i", 0.4952, 0.7194, 0.0837], ["H", "2i", 0.0549, 0.6317, 0.8515], ["H", "2i", 0.07, 0.3938, 0.5632], ["H", "2i", 0.1601, 0.3931, 0.7053], ["H", "2i", 0.2396, 0.9051, 0.2404], ["H", "2i", 0.2883, 0.061, 0.4419]], "relaxed_in": "r²SCAN+rVV10", "starting_structure": "a measured one from the Crystallography Open Database"}, "values": {"anisotropy_constant_MJ_per_m3": 0.036, "anisotropy_energy_meV_per_magnetic_atom": 0.069, "easy_axis": "[1 −0.04 0.01]", "hard_axis": "[232]", "direction_is_clear_of_the_known_error": false, "spin_magnetisation_T": 0.19}, "ground_state": {"method": "r²SCAN+rVV10", "program": "dft", "energy_above_hull_meV_per_atom": 242, "magnetic_order": "ferromagnetic", "kind_of_order_is_decided_in_this_method": false}, "notes_on_the_results": {"notes": ["Spin–orbit coupling is added to the collinear state by second variation. In r²SCAN the spin moments within atomic spheres are Mn 4.18, N5 0.04 μB. Without spin–orbit coupling, and on a rough k-mesh, the gap is about 1.3 eV.", "The easiest direction comes out as [1 −0.04 0.01]. Spins along [0.37 1 −0.54] cost 0.069 meV per magnetic atom more, and along [232], the hardest, 0.090. The barrier between the first two is K = 0.0356 MJ/m³. In our tests on insulators semilocal functionals have missed by as much as this K, so which direction is easiest is in some doubt.", "In meV per magnetic atom, the energy along [0.37 1 −0.54] less that along [1 −0.04 0.01] is made of −0.019 from spin–orbit coupling in second variation and +0.087 from the dipolar fields between the atoms (without a sample's shape). Half the change in each element's spin–orbit energy is Mn −0.010, C +0.000, N −0.009, H +0.000. That splits what two elements cause together equally between them, and would add up to the first part if second order were exact.", "Orbital moments projected on orthogonalised (Löwdin) atomic orbitals are all under 0.002 μB.", "The anisotropy field 2|K|/M would be 0.48 T and the hardness 1.12, but no field, magnetic hardness or energy product is given as a value where μ₀M is under 0.2 T.", "The dipolar part is summed over the spin density of the run without spin–orbit coupling. It leaves out each atom's field on itself, taking an atom to be all the points that lie nearest to it. With touching spheres as the atoms, it would be +0.082 meV per magnetic atom, in place of +0.087.", "In its projected form, r²SCAN sees the spin density only along the direction that is being tested, so a tilt of the spins away from that direction has no exchange field.", "The finest k-mesh has 288 points, with a smearing of 0.05 eV. The directions are compared by their free energies at that smearing. The PAW data and the cutoff, of 561 eV, are the defaults of the DFT code.", "The remaining notes are on the crystal's structure and ground state.", "The magnetic order is undecided, since the lowest states are too close to rank with confidence."]}, "run_times": {"this_property": ["r²SCAN single point (31 atoms, 36 k-points, spin-polarised): 15 s on 4 vCPUs (AMD EPYC).", "NumPy and SciPy, dipolar sum over the spin density: 18 s on 4 vCPUs (AMD EPYC).", "r²SCAN single point with force-theorem magnetic anisotropy, continued from the converged state (31 atoms, 36 k-points, 288-point k-mesh for the non-self-consistent bands, spin-polarised): 2.4 min on 4 vCPUs (AMD EPYC).", "Together these used 12 vCPU-minutes."]}}